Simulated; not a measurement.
{"formula": "Y3CuSe6", "space_group": "P2_1/m", "property": "electric field gradients and quadrupole couplings", "method": {"name": "r²SCAN", "program": "dft", "known_error": "In our tests on 74 crystals, 83 quadrupole couplings of various elements lay typically 10% from the measured ones, and within 25% four times in five, though small ones can be far off."}, "notes": ["The gradients are for atoms at rest. Vzz is the tensor's principal value of largest size. A coupling is the size of eQVzz/h, for the isotope's tabulated quadrupole moment Q (Stone, IAEA, INDC(NDS)-0833, 2021). A site's number counts its element's sites in the structure's order.", "The remaining notes are on the crystal's structure and ground state.", "r²SCAN puts Cu's and Ag's filled d levels too high, so such a compound's gap is typically 0.6 to 1.1 eV too narrow, and can close."], "caution": "Some of these results are doubtful; see the notes after them.", "values": {"sites": {"Y1": {"Vzz_1e21_V_per_m2": -2.12, "asymmetry": 0.53}, "Y2": {"Vzz_1e21_V_per_m2": -2.89, "asymmetry": 0.32}, "Y3": {"Vzz_1e21_V_per_m2": 2.16, "asymmetry": 0.68}, "Y4": {"Vzz_1e21_V_per_m2": 1.74, "asymmetry": 0.46}, "Cu": {"Vzz_1e21_V_per_m2": -2.11, "asymmetry": 0.47, "Vzz_axis": "at 25° to its shortest bond (to Se)", "isotope": "63Cu", "quadrupole_coupling_size_MHz": 11.2, "highest_NQR_line_MHz": 5.8}, "Se1": {"Vzz_1e21_V_per_m2": 4.95, "asymmetry": 0.87}, "Se2": {"Vzz_1e21_V_per_m2": 3.96, "asymmetry": 0.84}, "Se3": {"Vzz_1e21_V_per_m2": -5.98, "asymmetry": 0.18}, "Se4": {"Vzz_1e21_V_per_m2": 8.91, "asymmetry": 0.08}, "Se5": {"Vzz_1e21_V_per_m2": 45.9, "asymmetry": 0.1}, "Se6": {"Vzz_1e21_V_per_m2": -10.8, "asymmetry": 0.82}, "Se7": {"Vzz_1e21_V_per_m2": 45.6, "asymmetry": 0.11}}}, "structure": {"cell": {"a": 7.098, "b": 16.886, "c": 7.752, "beta": 90.57}, "sites": [["Y", "2e", 0.2336, 0.25, 0.0572], ["Y", "2e", 0.7623, 0.25, 0.5566], ["Y", "4f", 0.2544, 0.0876, 0.4423], ["Y", "4f", 0.2706, 0.5919, 0.0574], ["Cu", "4f", 0.1076, 0.0294, 0.7981], ["Se", "2e", 0.1128, 0.25, 0.399], ["Se", "2e", 0.8768, 0.25, 0.9015], ["Se", "4f", 0.1055, 0.083, 0.0936], ["Se", "4f", 0.1159, 0.5815, 0.4025], ["Se", "4f", 0.4223, 0.1761, 0.7468], ["Se", "4f", 0.4322, 0, 0.7489], ["Se", "4f", 0.4327, 0.6751, 0.7492]], "relaxed_in": "r²SCAN", "starting_structure": "a guess, made by putting other elements into another crystal's structure, and relaxing or resizing it with learned potentials"}, "ground_state": {"method": "r²SCAN", "program": "dft", "energy_above_hull_meV_per_atom": 22, "magnetic_order": "none"}, "notes_on_the_results": {"notes": ["By Löwdin's projections, Cu's d orbitals hold 9.79 electrons, and dxy + dx²−y² − (dxz + dyz)/2 − dz² is +0.02, with z along the axis of Vzz. These counts move charge from anions to cations, so they compare only between sites with like neighbours, and to about 0.03 electron. A positive imbalance makes Vzz more positive, but uneven p orbitals, which aren't counted, often outweigh it.", "Where the asymmetry is near 1, Vzz's sign and axis say little."]}, "run_times": {"this_property": ["r²SCAN single point with electric field gradients (40 atoms, 48 k-points): 63 s on 16 vCPUs (Intel Xeon).", "r²SCAN single point (40 atoms, 48 k-points): 2.7 min on 16 vCPUs (Intel Xeon).", "Together these used 60 vCPU-minutes."]}}